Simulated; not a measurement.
{"formula": "C7H3Li2NO4", "space_group": "C2/c", "property": "Bader charges", "method": {"name": "r²SCAN+rVV10, with Bader's analysis of the density", "program": "our DFT code", "known_error": "In our tests on over 100 crystals, our DFT code's and VASP's mean charges of an element differed by 0.01 e in the median, and by about 0.3 e at most, in perchlorates, where our DFT code's match a calculation with all the electrons."}, "notes": ["Sites are numbered by element in the order of the structure's list, and are given only where an element's atoms differ by 0.05 e or more.", "A Bader charge is not an oxidation state: in a salt it's usually smaller, and in an alloy it also counts how the atoms share the space.", "Our own script averages the atoms' charges, and gives any maximum of the density on a bond between two like atoms of a non-metal or metalloid to those atoms.", "The remaining notes are on the crystal's structure and ground state.", "The gap in r²SCAN+rVV10 is typically 20 to 30% too narrow, by our tests."], "caution": "The crystal's structure or ground state is in some doubt; see the notes after the results.", "values": {"mean_charges_e": {"Li": 0.9, "C": 0.65, "O": -1.33, "N": -1.35, "H": 0.1}, "charges_of_unlike_sites_e": {"C1": 1.77, "C2": -0.01, "C3": 0.54, "C4": -0.03, "C5": 1.77, "C6": 0.56, "C7": -0.02}, "mean_basin_volumes_Å3": {"Li": 3.1, "C": 8.6, "O": 17.4, "N": 16.5, "H": 6.2}}, "structure": {"cell": {"a": 12.095, "b": 11.035, "c": 11.154, "beta": 108.84}, "sites": [["Li", "8f", 0.0181, 0.0639, 0.3762], ["Li", "8f", 0.1486, 0.3052, 0.4639], ["C", "8f", 0.0435, 0.2016, 0.9681], ["C", "8f", 0.1037, 0.3014, 0.9215], ["C", "8f", 0.1092, 0.418, 0.9701], ["C", "8f", 0.1585, 0.2788, 0.8315], ["C", "8f", 0.2086, 0.1472, 0.288], ["C", "8f", 0.2186, 0.4863, 0.851], ["C", "8f", 0.2204, 0.3719, 0.7985], ["O", "8f", 0.0076, 0.2287, 0.4524], ["O", "8f", 0.0498, 0.0971, 0.9291], ["O", "8f", 0.1226, 0.0789, 0.2738], ["O", "8f", 0.2399, 0.2308, 0.3696], ["N", "8f", 0.1616, 0.4892, 0.4327], ["H", "8f", 0.0698, 0.4364, 0.0428], ["H", "8f", 0.1546, 0.1886, 0.7915], ["H", "8f", 0.2355, 0.0613, 0.6743]], "relaxed_in": "r²SCAN+rVV10", "starting_structure": "a measured one from the Crystallography Open Database"}, "ground_state": {"method": "r²SCAN+rVV10", "program": "our DFT code", "energy_above_hull_meV_per_atom": 186, "magnetic_order": "none"}, "notes_on_the_results": {"notes": ["The basins leave out 3% of the cell, where the density is under 0.001 electrons per bohr³.", "The remaining notes are on the crystal's structure and ground state.", "Its volume ends 6% smaller than in the measured structure from which it began."]}, "run_times": {"this_property": ["Our DFT code, r²SCAN+rVV10 single point with Bader charges (68 atoms, 60 k-points): 39 s on 16 vCPUs (AMD EPYC)."]}}